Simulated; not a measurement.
{"formula": "Ba2Sr3As3", "space_group": "P6_3/mcm", "property": "electric field gradients and quadrupole couplings", "method": {"name": "r²SCAN+rVV10", "program": "dft", "known_error": "In our tests on 74 crystals, none a known magnet or with a U, 83 quadrupole couplings lay typically 10% from the measured ones, but small ones can be far off, and in four salts with nearly degenerate d orbitals Fe's Mössbauer splittings were mostly 1.6 to 3 times too large."}, "notes": ["The gradients are for atoms at rest. Vzz is the tensor's principal value of largest size. A coupling is the size of eQVzz/h, for the isotope's tabulated quadrupole moment Q (Stone, IAEA, INDC(NDS)-0833, 2021).", "The gradients are those of the magnetic state, whose order, uneven filling of the orbitals or slight distortion can give a site a gradient or an asymmetry that the structure's symmetry forbids. Where it makes a site's atoms differ, the largest is given. An NQR line leaves out the hyperfine field of that order, which would split it."], "caution": "Some of these results are doubtful; see the notes after them.", "values": {"sites": {"Ba": {"Vzz_1e21_V_per_m2": 5.02, "asymmetry": 0.0, "isotope": "137Ba", "quadrupole_coupling_size_MHz": 28.6, "highest_NQR_line_MHz": 14.3}, "Sr": {"Vzz_1e21_V_per_m2": -7.62, "asymmetry": 0.63, "isotope": "87Sr", "quadrupole_coupling_size_MHz": 56.2, "highest_NQR_line_MHz": 9.05}, "As": {"Vzz_1e21_V_per_m2": 5.41, "asymmetry": 0.8, "Vzz_axis": "along c", "isotope": "75As", "quadrupole_coupling_size_MHz": 40.7, "highest_NQR_line_MHz": 22.4}}}, "structure": {"cell": {"a": 9.171, "c": 7.478}, "sites": [["Ba", "4d", "1/3", "2/3", 0], ["Sr", "6g", 0.2552, 0, 0.25], ["As", "6g", 0.6139, 0, 0.25]], "relaxed_in": "r²SCAN+rVV10", "starting_structure": "a calculated one from the Alexandria database"}, "ground_state": {"method": "r²SCAN+rVV10", "program": "dft", "energy_above_hull_meV_per_atom": 20, "magnetic_order": "ferromagnetic", "kind_of_order_is_decided_in_this_method": false}, "notes_on_the_results": {"notes": ["By Löwdin's projections, As's p orbital along the axis of Vzz holds 1.31 electrons, and the two across it 1.36 each on average. These counts move charge from anions to cations, so they compare only between sites with like neighbours, and to about 0.03 electron. In our tests an imbalance of under 0.2 electron followed the gradient poorly.", "At Ba and Sr, a coarser mesh of k-points may change the gradient by up to a quarter, or by 0.04 × 10²¹ V/m² where it is small.", "Where the asymmetry is near 1, Vzz's sign and axis say little.", "The remaining notes are on the crystal's structure and ground state.", "The magnetic order is undecided, since a rougher run with opposed spins, which are slight within the atomic spheres, ended near or below parallel spins and wasn't followed up. DFT often gives a metal weak moments that the real one lacks, so this one's may not be real."]}, "run_times": {"this_property": ["r²SCAN+rVV10 single point with electric field gradients, 2 runs (16 atoms, spin-polarised): 57 s (252 k-points) and 86 s (441 k-points) on 16 vCPUs (AMD EPYC).", "r²SCAN+rVV10 single point (16 atoms, 252 k-points, spin-polarised): 60 s on 16 vCPUs (AMD EPYC).", "Together these used 54 vCPU-minutes."]}}